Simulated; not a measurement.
{"formula": "Ag2FeGaO4", "space_group": "P-3m1", "property": "infrared spectrum", "method": {"name": "r²SCAN+U (U = 2.5 eV on Fe), from the harmonic vibrations at Γ and the Born charges, with those charges from Berry phases, and with the electronic permittivity in HSE06", "program": "dft", "known_error": "In our tests of r²SCAN on 200 measured infrared and Raman lines of 41 crystals, half of the frequencies were within 1.6% and nine in ten within 7%, soft ones worst, but no intensity was compared with a measurement; none of those tests was on a magnet."}, "notes": ["In our tests HSE06's electronic permittivity was 5% below the measured one in MnO, and 7 to 25% below PBEsol+U's in four oxides.", "By symmetry, the optical modes are 3A1g + 3Eg, seen in Raman spectra alone; and 4A2u + 4Eu, seen in infrared spectra alone.", "Only a few kinds of bond are examined in naming a mode's motion, so it may also stretch others.", "The magnetic order has less symmetry than the atoms, and the modes are averaged over its domains, so any splitting that it causes is left out.", "The lines are at their harmonic, transverse frequencies. Stability away from Γ wasn't calculated. Intensities are areas, averaged over directions and for a mole of the formula as it's written. A relative one has the largest as 100, and is null where symmetry forbids the line. Brackets give the direction of the field that is absorbed. Only the main shares of the kinetic energy are given.", "The remaining notes are on the crystal's structure and ground state.", "In our tests on oxides, the gap in r²SCAN with a U missed measured ones by 0.5 eV on average, and was about as often too wide as too narrow.", "r²SCAN+U can choose the wrong magnetic order, or give one to a crystal that really has none."], "values": {"infrared_active_lines": 8, "strongest_line_cm-1": 351, "its_intensity_km_per_mol": 2353, "total_intensity_km_per_mol": 5167, "highest_polar_longitudinal_frequency_cm-1": 682, "lines": [{"frequency_cm-1": 33, "symmetry": "Eu (⊥ c)", "relative_intensity": 0, "raman_active": false, "kinetic_energy": "Ga 34%, Fe 33%, O 33%"}, {"frequency_cm-1": 57, "symmetry": "Eg", "relative_intensity": null, "raman_active": true, "kinetic_energy": "Ag 100%"}, {"frequency_cm-1": 82, "symmetry": "Eu (⊥ c)", "relative_intensity": 0, "raman_active": false, "kinetic_energy": "Ag 46%, Ga 20%, Fe 20%"}, {"frequency_cm-1": 185, "symmetry": "A1g", "relative_intensity": null, "raman_active": true, "kinetic_energy": "Ag 95%"}, {"frequency_cm-1": 212, "symmetry": "A2u (∥ c)", "relative_intensity": 0, "raman_active": false, "kinetic_energy": "Ga 45%, Fe 37%, O 18%"}, {"frequency_cm-1": 293, "symmetry": "A2u (∥ c)", "relative_intensity": 0, "raman_active": false, "kinetic_energy": "Ag 42%, Fe 33%, Ga 23%"}, {"frequency_cm-1": 331, "symmetry": "Eu (⊥ c)", "relative_intensity": 48, "raman_active": false, "kinetic_energy": "O 66%, Fe 31%", "motion": "stretches Fe–O"}, {"frequency_cm-1": 351, "symmetry": "Eu (⊥ c)", "relative_intensity": 100, "raman_active": false, "kinetic_energy": "O 72%, Ga 26%", "motion": "stretches Ga–O"}, {"frequency_cm-1": 355, "symmetry": "Eg", "relative_intensity": null, "raman_active": true, "kinetic_energy": "O 100%", "motion": "stretches Fe–O and Ga–O"}, {"frequency_cm-1": 366, "symmetry": "Eg", "relative_intensity": null, "raman_active": true, "kinetic_energy": "O 100%", "motion": "stretches Ga–O and Fe–O"}, {"frequency_cm-1": 541, "symmetry": "A2u (∥ c)", "relative_intensity": 70, "raman_active": false, "kinetic_energy": "O 82%"}, {"frequency_cm-1": 632, "symmetry": "A2u (∥ c)", "relative_intensity": 2, "raman_active": false, "kinetic_energy": "O 82%"}, {"frequency_cm-1": 647, "symmetry": "A1g", "relative_intensity": null, "raman_active": true, "kinetic_energy": "O 99%"}, {"frequency_cm-1": 686, "symmetry": "A1g", "relative_intensity": null, "raman_active": true, "kinetic_energy": "O 96%"}]}, "structure": {"cell": {"a": 3.012, "c": 12.442}, "sites": [["Ag", "2d", "1/3", "2/3", 0.2512], ["Fe", "1a", 0, 0, 0], ["Ga", "1b", 0, 0, 0.5], ["O", "2d", "1/3", "2/3", 0.0834], ["O", "2d", "1/3", "2/3", 0.4201]], "relaxed_in": "r²SCAN+U (U = 2.5 eV on Fe)", "starting_structure": "a calculated one from the Open Quantum Materials Database"}, "ground_state": {"method": "r²SCAN+U", "program": "dft", "energy_above_hull_meV_per_atom": 2, "magnetic_order": "antiferromagnetic"}, "notes_on_the_results": {"notes": ["The Born charges, as means over directions and each element's atoms, are 1.13 for Ag, 3.54 for Fe, 3.38 for Ga and −2.30 for O. A line's dipole needn't follow from the mean Born charges, since their principal values run from 0.72 to 1.96 for Ag and from 2.33 to 4.15 for Fe."]}, "run_times": {"this_property": ["r²SCAN+U finite-difference Γ-point phonons with their ground state (32 atoms, 60 k-points, spin-polarised): 26 min on 16 vCPUs (Intel Xeon).", "r²SCAN+U single point with Berry-phase polarisation, 33 runs (32 atoms, 144 k-points, spin-polarised): 45 s to 3.9 min each on 16 vCPUs, summing to 77 min.", "HSE06 single point (32 atoms, 24 k-points, spin-polarised): 80 s on 16 vCPUs (AMD EPYC).", "HSE06 DFPT permittivity and Born charges with their ground state (32 atoms, 24 k-points, further k-points of its own for the field's response, spin-polarised): 46 min on 32 vCPUs (AMD EPYC).", "Together these used 52 vCPU-hours."]}}